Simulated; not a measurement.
{"formula": "La2TiP2N6", "space_group": "R-3m", "property": "relaxed structure and formation energy", "method": {"name": "r²SCAN", "program": "dft", "known_error": "On compounds other than oxides and halides in our tests, it missed measured formation enthalpies by 0.06 eV per atom and volumes by 1.6% on average. Its competing phases and elements may have used any of our builds. Put on one zero, their energies agreed within 0.13 meV per atom in nine of ten, but about one magnetic run in fifty ended in another state."}, "notes": ["A learned potential took the relaxation's first steps, and DFT finished it. No distortion of lower symmetry was looked for, except any that an order of spins or orbitals brings, so the crystal may be unstable against one.", "The hull is built from a list of measured and predicted phases of these elements, in the same method. Most of those were relaxed by a learned potential and then loosely by DFT, which in a few left the potential's cell as it was.", "In our tests the cohesive energies of 22 transition metals missed by 0.4 eV per atom on average, and a compound carries its elements' errors in proportion.", "Our list of phases has no other structure of this formula, so none was compared.", "The gap in r²SCAN is typically 20 to 30% too narrow, by our tests."], "values": {"formation_energy_eV_per_atom": -1.349, "energy_above_hull_meV_per_atom": 80, "cohesive_energy_eV_per_atom": 5.72, "band_gap_eV": 1.15, "gap_is_direct": false, "least_direct_gap_eV": 1.36, "density_g_per_cm3": 5.62, "volume_Å3_per_atom": 12.67, "magnetic_order": "none", "dimensions_of_bonding": 3, "is_polar": false, "nearest_neighbours_Å": {"P–N": 1.61, "Ti–N": 2.04, "La–N": 2.79}, "neighbours": {"La": "12 N (6 at 2.79, 3 at 2.89 and 3 at 3.29 Å) and 4 P (3 at 3.18 and 1 at 3.26 Å) [3 more P at 3.78 Å]", "Ti": "6 N at 2.04 Å [TiN₆ octahedron, angles 87 to 93°]", "P": "3 N at 1.61 Å, 1 P at 2.08 Å and 4 La (3 at 3.18 and 1 at 3.26 Å)", "N": "1 P at 1.61 Å, 1 Ti at 2.04 Å (P–N–Ti 155°) and 4 La (2 at 2.79, 1 at 2.89 and 1 at 3.29 Å)"}, "shortest_distances_of_other_pairs_Å": {"La–Ti": 3.58, "La–La": 3.76}, "lowest_mixture_of_other_formulas": [{"formula": "La2P3N7", "space_group": "C2/c", "share_of_atoms": 0.654, "formation_energy_eV_per_atom": -1.26, "structure_is_by_analogy": true}, {"formula": "La3Ti2N6", "space_group": "I4/mmm", "share_of_atoms": 0.2, "formation_energy_eV_per_atom": -1.632, "structure_is_from": "Alexandria"}, {"formula": "TiN", "space_group": "Fm-3m", "share_of_atoms": 0.109, "formation_energy_eV_per_atom": -1.943, "structure_is_from": "the Materials Project"}, {"formula": "LaP", "space_group": "Fm-3m", "share_of_atoms": 0.036, "formation_energy_eV_per_atom": -1.823, "structure_is_from": "the Materials Project"}], "energy_above_that_mixture_meV_per_atom": 80}, "structure": {"cell": {"a": 5.511, "c": 15.891}, "sites": [["La", "6c", 0, 0, 0.2294], ["Ti", "3a", 0, 0, 0], ["P", "6c", 0, 0, 0.4345], ["N", "18h", 0.1645, 0.8355, 0.5885]], "relaxed_in": "r²SCAN", "before_relaxation": {"source": "a calculated one from the Alexandria database", "space_group": "R-3m", "cell": {"a": 5.53, "c": 15.988}, "sites": [["La", "6c", 0, 0, 0.2282], ["Ti", "3a", 0, 0, 0], ["P", "6c", 0, 0, 0.4346], ["N", "18h", 0.1649, 0.8351, 0.5881]]}}, "notes_on_the_results": {"notes": ["Through its 12 N, La shares faces with 6 La, 4 Ti and 1 P, edges with 3 P, and corners with 12 La and 3 P. Through its 6 N, Ti shares faces with 8 La, and corners with 6 P. Through its 3 N, P shares a face with 1 La, edges with 3 La, and corners with 3 La and 3 Ti.", "The formation energy is relative to double hcp La, ω-Ti (lower in r²SCAN than its usual form), black P (measured enthalpies usually start from red P or else from white P, which lies higher) and N₂ molecules.", "No moments survive from a start with parallel spins.", "The band gap is indirect, from the zone-boundary point k = (0, 0, 1.5) to Γ. The least direct gap lies at the zone-boundary point k = (0, 0, 1.5). Here k is in the reciprocal axes of the conventional cell."]}, "run_times": {"relaxation_and_ground_state": ["The learned potential PET-MAD, first guess at the structure, which DFT may not use (11 atoms): 10 s on 4 vCPUs (AMD EPYC).", "r²SCAN single point, 2 runs (11 atoms): 8 s (320 k-points) and 9 s (4×4×4 k-mesh, spin-polarised) on 4 vCPUs (AMD EPYC).", "r²SCAN relaxation (11 atoms, 162 k-points, 7 steps): 16 s on 4 vCPUs (AMD EPYC).", "r²SCAN single point with band energies, 2 runs (11 atoms, 4×4×4 k-mesh): 7 s (bands at 21 k-points) and 8 s (bands at 61 k-points) on 4 vCPUs (AMD EPYC).", "Together these used 3.9 vCPU-minutes."]}}